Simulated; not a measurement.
{"formula": "Ca5Ir19P12", "space_group": "P-62m", "property": "orbital make-up of the electronic states", "method": {"name": "r²SCAN, with Löwdin's projections of the states", "program": "our DFT code", "known_error": "In our tests on 61 crystals, our DFT code and VASP agreed within 0.05 eV on a centre and 1 point on a share nine times in ten, but another choice of orbitals often changes a share by 10 to 60% of itself, and typically moves a centre by 0.1 eV, or by 0.3 for an early metal's d and 0.7 for a metal's p."}, "notes": ["Our DFT code projects the states on free atoms' orbitals, made orthogonal by Löwdin's method, and our own script averages over energy, so counts and shares are approximate.", "A shell's centre is the mean energy of the middle 80% of its filled states, over all its element's atoms, and its marks are the means around their 10% and 90% points. Its count includes its share of the bonds, so a formally empty shell has one too.", "Energies are from the Fermi level, and states are counted down to −12 eV, or −17 for P 3p. A shell may have gaps between its marks, so its centre is a mean and needn't be a level. Weight in a distant band can pull a mark far out, and the centre too.", "Densities of states are of both spins, and are converged to about 5%, except beside narrow peaks and in dips. Those at the Fermi level are averaged over about 0.1 eV, so beside a steep edge they take in its tail.", "The rest of the states lies in shells that aren't named, such as most elements' outer s, or in no orbital, as between the atoms. Most metals' empty p shells aren't projected on, so their neighbours' counts and shares take in part of that weight.", "The empty d shell of Ca is projected on for the shares, and not for the counts.", "The d shell of Ca is wide enough to take in part of the neighbours' states, so its weight at the Fermi level can be too high.", "These states are calculated without spin–orbit coupling, which would split Ir 5d."], "values": {"filled_shells": {"Ir 5d": {"electrons_per_atom": 8.0, "centre_eV": -3.99, "lower_mark_eV": -7.1, "upper_mark_eV": -1.7}, "P 3p": {"electrons_per_atom": 3.6, "centre_eV": -6.27, "lower_mark_eV": -8.5, "upper_mark_eV": -2.2}}, "states_at_the_fermi_level_per_eV_per_atom": 0.34, "mean_states_per_eV_per_atom_in_ranges_from_the_fermi_level": {"−1.5 to 0 eV": 0.3, "−0.3 to 0 eV": 0.24, "0 to 0.3 eV": 0.44, "0 to 1.5 eV": 0.51}, "shares_at_the_fermi_level_percent": {"Ir 5d": 61, "P 3p": 16, "Ca 3d": 10, "the rest": 12}, "states_at_the_fermi_level_per_eV_per_atom_of_its_element": {"Ca 3d": 0.25, "Ir 5d": 0.4, "P 3p": 0.17}}, "structure": {"cell": {"a": 12.587, "c": 3.968}, "sites": [["Ca", "2c", "1/3", "2/3", 0], ["Ca", "3g", 0.1823, 0, 0.5], ["Ir", "1a", 0, 0, 0], ["Ir", "3f", 0.5383, 0, 0], ["Ir", "3g", 0.7132, 0, 0.5], ["Ir", "6j", 0.1808, 0.8024, 0], ["Ir", "6k", 0.1306, 0.4924, 0.5], ["P", "3f", 0.358, 0, 0], ["P", "3f", 0.8196, 0, 0], ["P", "6k", 0.1734, 0.6892, 0.5]], "relaxed_in": "r²SCAN", "starting_structure": "a measured one from the Crystallography Open Database"}, "ground_state": {"method": "r²SCAN", "program": "our DFT code", "energy_above_hull_meV_per_atom": 0, "magnetic_order": "none"}, "notes_on_the_results": {"notes": ["Within 1.5 eV of the Fermi level the density of states, per eV and atom and averaged over about 0.1 eV, is highest (0.69) at +0.45 eV. It stays above half of that from −0.03 to +0.72 eV. Within 1.5 eV of the Fermi level it is lowest (0.20) at −0.20 eV."]}, "run_times": {"this_property": ["Our DFT code, r²SCAN single point with density of states, 2 runs (36 atoms, 144 k-points, 612-point k-mesh for the density of states): 3.1 to 3.6 min each on 16 vCPUs (AMD EPYC).", "Of these, the runs added for the analysis of the shells (methods run: r²SCAN) used 49 vCPU-minutes.", "Of these, the runs added for the analysis of the Fermi level (methods run: r²SCAN) used 57 vCPU-minutes.", "A calculation may also rest on runs that weren't added for it."]}}